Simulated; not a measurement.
{"formula": "KBCl4", "space_group": "P2_1/m", "property": "refractive index and optical absorption", "method": {"name": "r²SCAN+rVV10 by independent particles, moved to HSE06's gap, without excitons, local fields, phonons or spin–orbit coupling", "program": "dft", "known_error": "In our tests on 54 crystals with direct gaps over 1.2 eV, it missed the refractive index measured below the gap by 3% on average, while Abbe numbers were about a quarter too high, and absorption near the edge was often only half the measured."}, "notes": ["The onsets rest on HSE06's gap, which is too narrow in such halides, and leave out excitons, which lower a real edge and so take back part of that error. In our tests on five, that gap lay from 1.5 eV under the measured edge of absorption to 0.3 above it.", "Coordinates of k are in the reciprocal axes of the conventional cell.", "The remaining notes are on the crystal's structure and ground state.", "The gap of a halide in r²SCAN+rVV10 is typically 25 to 35% too narrow, by our tests."], "caution": "The crystal's structure or ground state is in some doubt; see the notes after the results.", "structure": {"cell": {"a": 5.892, "b": 9.005, "c": 6.028, "beta": 98.04}, "sites": [["K", "2e", 0.1272, 0.25, 0.2257], ["B", "2e", 0.612, 0.25, 0.7283], ["Cl", "2e", 0.2978, 0.25, 0.7423], ["Cl", "2e", 0.6561, 0.25, 0.4289], ["Cl", "4f", 0.2545, 0.5832, 0.1261]], "relaxed_in": "r²SCAN+rVV10", "starting_structure": "a calculated one from the Open Quantum Materials Database"}, "values": {"refractive_index_at_long_wavelengths": 1.61, "electronic_permittivity": 2.6, "refractive_index_at_589_nm": 1.63, "refractive_index_at_589_nm_by_polarisation": {"along b": 1.62, "at 35° from c": 1.62, "at 43° from a": 1.64}, "birefringence_at_long_wavelengths": 0.015, "birefringence_at_589_nm": 0.016, "abbe_number": 56, "onset_of_direct_absorption_at_1_per_μm_eV": 7.79, "onset_above_band_gap_eV": 0.46, "onset_of_direct_absorption_at_10_per_μm_eV": 8.25, "direct_absorption_at_589_nm_per_μm": 0, "efficiency_of_an_ideal_solar_cell_0.5_μm_thick_by_direct_absorption_percent": 0.0}, "ground_state": {"method": "r²SCAN+rVV10", "program": "dft", "energy_above_hull_meV_per_atom": 12, "magnetic_order": "none"}, "notes_on_the_results": {"notes": ["Every transition is moved up by 1.03 eV, which makes the least direct gap 7.59 eV, as in HSE06. The band gap in HSE06 is 7.33 eV, and without phonons nothing is absorbed between the two.", "The transition across r²SCAN+rVV10's least direct gap, at the zone-boundary point k = (0.5, 0, −0.5), is forbidden or nearly so: its Kane energy 2|p|²/m is under 0.01 eV. The first transition at that point whose mean Kane energy is 1 eV or more lies 0.72 eV higher.", "Some polarisation reaches 1 per μm at 7.75 eV, and at 7.95 eV all of them do, a spread of 0.20 eV. The first polarisation lies at 18° from a and the last nearly perpendicular to the ab plane, 75° apart.", "Up to 15 eV, the mean ε₂, smoothed by 0.1 eV, has peaks of 3.9 at 10.1 eV and 4.6 at 12.1 eV.", "The remaining notes are on the crystal's structure and ground state.", "The crystal lies 12 meV per atom above another structure of this formula, one from our own calculations in space group I-42m."]}, "run_times": {"this_property": ["HSE06 single point with band energies (12 atoms, 18 k-points, bands at 7 k-points): 14 s on 16 vCPUs (Intel Xeon).", "r²SCAN+rVV10 single point with independent-particle optics (12 atoms, 60 k-points, 107 bands, k·p interpolation between the k-points): 73 s on 4 vCPUs (Intel Xeon).", "r²SCAN+rVV10 single point with independent-particle optics (12 atoms, 60 k-points, 1 k-point for the optics, 40 empty bands): 30 s on 4 vCPUs (Intel Xeon).", "Together these used 11 vCPU-minutes."]}}